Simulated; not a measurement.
{"formula": "Ni17Ge4Se4", "space_group": "P4mm", "property": "magnetic ground state among collinear orders", "method": {"name": "r²SCAN+rVV10", "program": "dft", "known_error": "On metals of V to Ni other than oxides and halides in our tests, it told rightly whether a magnet has a net moment or is an antiferromagnet in 82 of 96, made strong magnets' net moments 14% too large on average, and gave moments to 13 of 22 that have no magnetic order. Its competing phases and elements may have used any of our builds. Put on one zero, their energies agreed within 0.13 meV per atom in nine of ten, but about one magnetic run in fifty ended in another state."}, "notes": ["The moments are spins alone, and a site's is that within a sphere whose radius is about 0.4 of its atom's shortest bond.", "A label such as Ni1 counts that element's sites, in the structure's order.", "The polarisation is averaged over about 0.1 eV.", "Moments that are too large can reverse the polarisation's sign, as they do in iron.", "In our tests, without rVV10, r²SCAN made most magnetic metals' net moments too large, a few by over half. A weak moment can be several times too large, and even a large one may not be real."], "caution": "Some of these results are doubtful; see the notes after them.", "structure": {"cell": {"a": 3.558, "c": 25.14}, "sites": [["Ni", "1a", 0, 0, 0], ["Ni", "1a", 0, 0, 0.1368], ["Ni", "1a", 0, 0, 0.3551], ["Ni", "1b", 0.5, 0.5, 0.5029], ["Ni", "1b", 0.5, 0.5, 0.6399], ["Ni", "2c", 0.5, 0, 0.0684], ["Ni", "2c", 0.5, 0, 0.2067], ["Ni", "2c", 0.5, 0, 0.4324], ["Ni", "2c", 0.5, 0, 0.5712], ["Ni", "2c", 0.5, 0, 0.7095], ["Ni", "2c", 0.5, 0, 0.9301], ["Ge", "1a", 0, 0, 0.5003], ["Ge", "1a", 0, 0, 0.6405], ["Ge", "1b", 0.5, 0.5, 0.1381], ["Ge", "1b", 0.5, 0.5, 0.9985], ["Se", "1a", 0, 0, 0.265], ["Se", "1a", 0, 0, 0.8715], ["Se", "1b", 0.5, 0.5, 0.3685], ["Se", "1b", 0.5, 0.5, 0.7681]], "relaxed_in": "r²SCAN+rVV10", "starting_structure": "a calculated one from the Materials Project"}, "values": {"magnetic_order": "ferrimagnetic", "kind_of_order_is_decided_in_this_method": false, "net_moment_μB_per_formula_unit": 0.15, "magnetisation_T": 0.005, "site_moments_μB": {"Ni1": -0.07, "Ni2": -0.06, "Ni5": 0.07, "Ni6": -0.13, "Ni7": 0.18, "Ni8": -0.1, "Ni9": 0.13, "Ni10": -0.24, "Ni11": 0.23, "Se2": 0.03, "Se4": -0.03}, "spin_polarisation_at_fermi_level_percent": 2, "list_of_orders": [{"order": "the ground state's order (spins opposed in all of the Ni10–Ni9 pairs at 3.48 Å, all of the Ni10–Ni11 pairs at 5.55 Å and none of the Ni7–Ni9 pairs at 9.17 Å)", "energy_meV_per_magnetic_atom": -1.5}, {"order": "spins opposed in all of the Ni10–Ni9 pairs at 3.48 Å, all of the Ni10–Ni11 pairs at 5.55 Å and all of the Ni7–Ni9 pairs at 9.17 Å", "energy_meV_per_magnetic_atom": -0.3}, {"order": "spins opposed in all of the Ni10–Ni9 pairs at 3.48 Å, none of the Ni10–Ni11 pairs at 5.55 Å and none of the Ni7–Ni9 pairs at 9.17 Å", "energy_meV_per_magnetic_atom": -0.1}, {"order": "parallel spins on Ni7, Ni10 and Ni11 with Ni9 opposed", "energy_meV_per_magnetic_atom": 0}]}, "ground_state": {"method": "r²SCAN+rVV10", "program": "dft", "energy_above_hull_meV_per_atom": 12}, "notes_on_the_results": {"notes": ["By their coarse meshes of k-points, the list's energies can be several meV off.", "The magnetic order is undecided, since the lowest states are too close to rank with confidence. One of them has a net moment of 0.8 μB per formula unit, and the values are for another. Spins are parallel out to 2.52 Å, and opposed in all of the Ni6–Ni7 pairs at 3.48 Å and in all of the Ni10–Ni9 pairs at 3.48 Å. DFT often gives a metal weak moments that the real one lacks, so this one's may not be real.", "This is the lowest state found from 38 collinear starts. The list's distances and energies, per magnetic atom, are from rougher runs with fewer k-points, on the structure relaxed from parallel spins. With the two compared states relaxed and with the full k-points, this state lies 0.3 meV per magnetic atom below the state whose large Ni spins are parallel. The list leaves out the state without moments, which lies at +0.9. The atoms that count as magnetic here are 59% of the Ni."]}}